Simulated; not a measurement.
{"formula": "SrMoF6", "space_group": "R-3", "property": "band gap", "method": {"name": "HSE06, without phonons or spin–orbit coupling", "program": "dft", "known_error": "In our one test on a magnet of a 4d or 5d metal HSE06's gap was about 2 eV wider than the measured one, and in 44 magnetic insulators of 3d metals it missed by 0.7 eV on average."}, "notes": ["Those differ slightly, which adds to the error of any difference between the runs, and can by itself fail a check.", "The least direct gap is taken within one spin.", "An atomic sphere holds only a third to three quarters of a 4d or 5d ion's spin.", "Coordinates of k are in the reciprocal axes of the conventional cell.", "The remaining notes are on the crystal's structure and ground state.", "The gap in r²SCAN+U may be too narrow, but a U on Mo or W can also open a gap in a crystal that is really a metal.", "r²SCAN+U can choose the wrong magnetic order, or give one to a crystal that really has none."], "caution": "The crystal's structure or ground state is in some doubt; see the notes after the results.", "structure": {"cell": {"a": 5.499, "c": 15.843}, "sites": [["Sr", "3a", 0, 0, 0], ["Mo", "3b", 0, 0, 0.5], ["F", "18f", 0.043, 0.3871, 0.2415]], "relaxed_in": "r²SCAN+U (U = 2.7 eV on Mo)", "starting_structure": "a guess, made by putting other elements into another crystal's structure, and relaxing or resizing it with learned potentials"}, "values": {"band_gap_eV": 2.3, "gap_type": "indirect", "valence_top_at": "zone-boundary point k = (0, 0, 1.5)", "conduction_bottom_at": "Γ", "least_direct_gap_eV": 2.37, "least_direct_gap_at": "zone-boundary point k = (0.5, 0, 0.5)", "sizes_of_the_largest_moments_within_atomic_spheres_μB": {"Mo": 1.12}}, "ground_state": {"method": "r²SCAN+U", "program": "dft", "energy_above_hull_meV_per_atom": 14, "band_gap_eV": 1.92, "magnetic_order": "ferromagnetic", "kind_of_order_is_decided_in_this_method": false}, "notes_on_the_results": {"notes": ["Both edges belong to the majority spin.", "The remaining notes are on the crystal's structure and ground state.", "The crystal lies 14 meV per atom above another structure of this formula, one built by analogy with a form of SrCrF₆, in space group P-1.", "The magnetic order is undecided, since the lowest states are too close to rank with confidence.", "The gap depends on the order: in r²SCAN+U and on the same k-points, another state, with opposed spins and no net moment, has a gap that is 0.08 eV wider."]}, "run_times": {"this_property": ["HSE06 single point with band energies (8 atoms, 4×4×4 k-mesh, bands at 1 k-point, spin-polarised): 27 s on 16 vCPUs (AMD EPYC).", "PBEsol+U single point, 2 runs (8 atoms, 25 k-points, spin-polarised): 7 s each on 4 vCPUs (AMD EPYC).", "PBEsol+U search for the lowest filling of the orbitals (8 atoms, 25 k-points, spin-polarised, light settings): 16 s on 4 vCPUs (AMD EPYC).", "HSE06 single point with band energies (8 atoms, 4×4×4 k-mesh, bands at 1 k-point, spin-polarised): 40 s on 16 vCPUs (AMD EPYC).", "Together these used 20 vCPU-minutes."]}}